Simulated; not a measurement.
{"formula": "CaZr2S4", "space_group": "Cmcm", "property": "band gap", "method": {"name": "HSE06, without phonons or spin–orbit coupling", "program": "dft", "known_error": "In our tests HSE06 closed several narrow gaps, of up to 0.3 eV, and an optical one of 0.75 eV. A zero can also be false where the real crystal has a lower symmetry."}, "notes": ["The calculation keeps the crystal's symmetry, so it could miss a gap that needs orbitals or charges to order, or atoms to pair."], "structure": {"cell": {"a": 3.733, "b": 12.102, "c": 12.897}, "sites": [["Ca", "4c", 0, 0.1184, 0.25], ["Zr", "8f", 0, 0.3743, 0.0625], ["S", "4a", 0, 0, 0], ["S", "4c", 0, 0.4475, 0.25], ["S", "8f", 0, 0.2713, 0.6159]], "relaxed_in": "r²SCAN", "starting_structure": "a calculated one from the Alexandria database"}, "values": {"band_gap_eV": 0.0}, "ground_state": {"method": "r²SCAN", "program": "dft", "energy_above_hull_meV_per_atom": 66, "band_gap_eV": 0.0, "magnetic_order": "none"}, "run_times": {"this_property": ["HSE06 single point with band energies (14 atoms, 96 k-points, bands at 7 k-points): 38 s on 16 vCPUs (AMD EPYC)."]}}